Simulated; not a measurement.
{"formula": "BaSr2Ca2F10", "space_group": "I4/mmm", "property": "spin–orbit splittings at the band edges", "method": {"name": "r²SCAN with spin–orbit coupling", "program": "dft", "known_error": "In our tests on 11 semiconductors with no atom heavier than tellurium, r²SCAN's split-off energies were typically 5% under the measured ones (in Carrier and Wei, arXiv:cond-mat/0403409), while its gaps are usually too narrow, and its spin splittings have had only one test against measurement (Sakano et al., arXiv:1205.3005)."}, "notes": ["The bands, and so the gap, were made self-consistent with spin–orbit coupling, with no atom moved.", "The crystal has an inversion, which with time reversal keeps every level twofold, so no band's spins are split.", "Coordinates of k are in the reciprocal axes of the conventional cell.", "The remaining notes are on the crystal's structure and ground state.", "The gap of a halide in r²SCAN is typically 25 to 35% too narrow, by our tests."], "structure": {"cell": {"a": 4.029, "c": 29.048}, "sites": [["Ba", "2a", 0, 0, 0], ["Sr", "4e", 0, 0, 0.3918], ["Ca", "4e", 0, 0, 0.2044], ["F", "4d", 0, 0.5, 0.25], ["F", "8g", 0, 0.5, 0.0576], ["F", "8g", 0, 0.5, 0.1585]], "relaxed_in": "r²SCAN", "starting_structure": "a calculated one, made by putting other elements into a structure from the Materials Project or the Crystallography Open Database and relaxing it with the learned potential PET-OMat"}, "values": {"r²SCAN_gap_without_the_coupling_eV": 7.18, "r²SCAN_gap_with_the_coupling_eV": 7.18, "valence_top_at": "zone-boundary point k = (0, 0, 1)", "conduction_bottom_at": "Γ", "valence_spin_splitting_meV": 0, "valence_spin_splitting_coefficient_α_eV_Å": 0, "conduction_spin_splitting_meV": 0, "conduction_spin_splitting_coefficient_α_eV_Å": 0}, "ground_state": {"method": "r²SCAN", "program": "dft", "energy_above_hull_meV_per_atom": 32, "magnetic_order": "none"}, "notes_on_the_results": {"notes": ["Without the coupling, neither edge is a threefold level that lies clear of the other bands, so no split-off energy is given."]}, "run_times": {"this_property": ["r²SCAN+SOC single point with band energies (15 atoms, 49 k-points, with a search for the band edges over many further k-points): 21 s on 16 vCPUs (AMD EPYC)."]}}